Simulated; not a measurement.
{"formula": "Y10CoAl3", "space_group": "P6_3/mmc", "property": "phonon-limited electrical resistivity", "method": {"name": "An attempt at harmonic phonons and their coupling to each spin's electrons by linear response in PBEsol, without spin–orbit coupling", "program": "dft", "known_error": "It leaves out magnons and disorder of the spins, and in our tests it gave 0.24 to 0.79 times the measured resistivities of seven magnets that are ordered at 300 K, and Fe's current a polarisation of 21%, against 77% measured in a film (arXiv:2412.20531)."}, "notes": ["It's in PBEsol since we don't run r²SCAN's linear response on magnets.", "The remaining notes are on the crystal's structure and ground state.", "r²SCAN puts the magnetic metals Cr, Fe and Co too low in energy beside many of their compounds, so one that has been made can seem unstable, most of all where that element is among its competing phases.", "r²SCAN can give a metal moments that are too large, or that the real one lacks, and can choose the wrong order."], "values": {"resistivity_300K_microohm_cm": null}, "structure": {"cell": {"a": 9.597, "c": 9.586}, "sites": [["Y", "2a", 0, 0, 0], ["Y", "6h", 0.5421, 0.0842, 0.25], ["Y", "12k", 0.2092, 0.4184, 0.0638], ["Co", "2c", "1/3", "2/3", 0.25], ["Al", "6h", 0.8867, 0.7734, 0.25]], "relaxed_in": "r²SCAN", "starting_structure": "a calculated one from the Materials Cloud three-dimensional crystals database, as copied in the data set Massive Atomic Diversity"}, "ground_state": {"method": "r²SCAN", "program": "dft", "energy_above_hull_meV_per_atom": 14, "magnetic_order": "ferrimagnetic"}, "notes_on_the_results": {"notes": ["No value is given. PBEsol loses its moments, so the response would be of another state than the ground state's. Either state may be the real one."]}, "run_times": {"this_property": ["PBEsol single point (28 atoms, 3×3×3 k-mesh, spin-polarised): 34 s on 4 vCPUs (AMD EPYC).", "PBEsol single point, 2 runs (28 atoms, 162 k-points): 14 s and 40 s (spin-polarised) on 16 vCPUs (AMD EPYC).", "PBEsol relaxation (28 atoms, 4×4×4 k-mesh, 6 steps): 23 s on 16 vCPUs (AMD EPYC).", "Together these used 23 vCPU-minutes."]}}